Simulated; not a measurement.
{"formula": "Sr3Hf2ZrAs6", "space_group": "C2/m", "property": "electric field gradients and quadrupole couplings", "method": {"name": "r²SCAN", "program": "dft", "known_error": "In our tests on 74 crystals, 83 quadrupole couplings of various elements lay typically 10% from the measured ones, and within 25% four times in five, though small ones can be far off."}, "notes": ["The gradients are for atoms at rest. Vzz is the tensor's principal value of largest size. A coupling is the size of eQVzz/h, for the isotope's tabulated quadrupole moment Q (Stone, IAEA, INDC(NDS)-0833, 2021). A site's number counts its element's sites in the structure's order.", "Spin–orbit coupling is left out, which can move the gradients at and beside Hf. In our tests it moved some heavy elements' by next to nothing, and Bi's in Bi₂Se₃ by over half."], "caution": "Some of these results are doubtful; see the notes after them.", "structure": {"cell": {"a": 6.975, "b": 12.08, "c": 7.425, "beta": 108.24}, "sites": [["Sr", "2a", 0, 0, 0], ["Sr", "4g", 0, 0.3341, 0], ["Hf", "4h", 0, 0.1668, 0.5], ["Zr", "2d", 0, 0.5, 0.5], ["As", "4i", 0.2347, 0, 0.7108], ["As", "8j", 0.2382, 0.3322, 0.7113]], "relaxed_in": "r²SCAN", "starting_structure": "a calculated one from the Alexandria database"}, "values": {"sites": {"Sr1": {"Vzz_1e21_V_per_m2": -1.63, "asymmetry": 0.21, "isotope": "87Sr", "quadrupole_coupling_size_MHz": 12.0, "highest_NQR_line_MHz": 2.0}, "Sr2": {"Vzz_1e21_V_per_m2": -1.6, "asymmetry": 0.11, "isotope": "87Sr", "quadrupole_coupling_size_MHz": 11.8, "highest_NQR_line_MHz": 1.97}, "Hf": {"Vzz_1e21_V_per_m2": -4.11, "asymmetry": 0.0, "isotope": "177Hf", "quadrupole_coupling_size_MHz": 335, "highest_NQR_line_MHz": 71.7}, "Zr": {"Vzz_1e21_V_per_m2": -1.62, "asymmetry": 0.04, "isotope": "91Zr", "quadrupole_coupling_size_MHz": 6.89, "highest_NQR_line_MHz": 2.07}, "As1": {"Vzz_1e21_V_per_m2": -1.56, "asymmetry": 0.2, "Vzz_axis": "at 57° to its shortest bond (to Hf)", "isotope": "75As", "quadrupole_coupling_size_MHz": 11.7, "highest_NQR_line_MHz": 5.91}, "As2": {"Vzz_1e21_V_per_m2": -1.55, "asymmetry": 0.1, "Vzz_axis": "at 56° to its shortest bond (to Hf)", "isotope": "75As", "quadrupole_coupling_size_MHz": 11.7, "highest_NQR_line_MHz": 5.85}}}, "ground_state": {"method": "r²SCAN", "program": "dft", "energy_above_hull_meV_per_atom": 0, "magnetic_order": "none"}, "notes_on_the_results": {"notes": ["By Löwdin's projections, As1's p orbital along the axis of Vzz holds 1.34 electrons, and the two across it 1.32 each on average; As2's p orbital along the axis of Vzz holds 1.34 electrons, and the two across it 1.32 each on average. These counts move charge from anions to cations, so they compare only between sites with like neighbours, and to about 0.03 electron. In our tests an imbalance of under 0.2 electron followed the gradient poorly.", "At Sr1, Sr2, Hf and Zr, a coarser mesh of k-points may change the gradient by up to a quarter, or by 0.04 × 10²¹ V/m² where it is small."]}, "run_times": {"this_property": ["r²SCAN single point with electric field gradients, 2 runs (12 atoms): 18 s (288 k-points) and 28 s (648 k-points) on 16 vCPUs (AMD EPYC).", "r²SCAN single point (12 atoms, 288 k-points): 27 s on 16 vCPUs (AMD EPYC).", "Together these used 19 vCPU-minutes."]}}